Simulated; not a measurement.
{"formula": "Gd4CrOS6", "space_group": "Cc", "property": "magnetic ground state among collinear orders", "method": {"name": "r²SCAN", "program": "dft", "known_error": "On insulators without a U in our tests, it told rightly whether a magnet has a net moment or is an antiferromagnet in 124 of 135, missed measured ordered moments by 0.4 μB on average, and gave an order to 9 of 22 that really have none. Its competing phases and elements may have used any of our builds. Put on one zero, their energies agreed within 0.13 meV per atom in nine of ten, but about one magnetic run in fifty ended in another state."}, "notes": ["The moments are spins alone, and a site's is that within a sphere whose radius is about 0.4 of its atom's shortest bond.", "A label such as Gd4 counts that element's sites, in the structure's order.", "r²SCAN puts the magnetic metals Cr, Fe and Co too low in energy beside many of their compounds, so this crystal's energy above the hull may be too high."], "caution": "Some of these results are doubtful; see the notes after them.", "structure": {"cell": {"a": 9.208, "b": 15.807, "c": 6.587, "beta": 92.16}, "sites": [["Gd", "4a", 0, 0.0998, 0], ["Gd", "4a", 0.0926, 0.3973, 0.4889], ["Gd", "4a", 0.2925, 0.1992, 0.4979], ["Gd", "4a", 0.299, 0.3516, 0.0267], ["Cr", "4a", 0.3006, 0.0019, 0.8339], ["O", "4a", 0.2954, 0.332, 0.3678], ["S", "4a", 0.1044, 0.2693, 0.7795], ["S", "4a", 0.1073, 0.0642, 0.6151], ["S", "4a", 0.2971, 0.1166, 0.0983], ["S", "4a", 0.2973, 0.4763, 0.7502], ["S", "4a", 0.4866, 0.0642, 0.5792], ["S", "4a", 0.4931, 0.2697, 0.7851]], "relaxed_in": "r²SCAN", "starting_structure": "a guess, made by putting other elements into another crystal's structure, and relaxing or resizing it with learned potentials"}, "values": {"magnetic_order": "ferrimagnetic", "kind_of_order_is_decided_in_this_method": false, "net_moment_μB_per_formula_unit": 0.0, "site_moments_μB": {"Gd4": [6.86, -6.86], "Gd2": 6.87, "Gd3": -6.85, "Gd1": [6.87, -6.87], "Cr": [3.27, -3.27], "S5": [0.02, -0.02], "S2": [0.05, -0.05]}, "list_of_orders_from_another_structure_or_filling": [{"order": "the ground state's order (spins opposed in all of the Cr–Cr pairs at 3.29 Å, 2/3 of the Gd–Gd pairs at 3.70 Å, 2/3 at 3.76 Å and 2/3 at 4.56 Å)", "energy_meV_per_magnetic_atom": -9.6}, {"order": "spins opposed in all of the Cr–Cr pairs at 3.29 Å, 2/3 of the Gd–Gd pairs at 3.70 Å, half at 3.76 Å and 2/3 at 4.56 Å", "energy_meV_per_magnetic_atom": -9.0}, {"order": "spins opposed in all of the Cr–Cr pairs at 3.29 Å, 1/3 of the Gd–Gd pairs at 3.70 Å, 5/6 at 3.76 Å and 2/3 at 4.56 Å", "energy_meV_per_magnetic_atom": -9.0}, {"order": "Cr opposed to Gd", "energy_meV_per_magnetic_atom": -0.2}, {"order": "parallel spins", "energy_meV_per_magnetic_atom": 0}]}, "ground_state": {"method": "r²SCAN", "program": "dft", "energy_above_hull_meV_per_atom": 37}, "notes_on_the_results": {"notes": ["By their coarse meshes of k-points, the list's energies can be several meV off.", "The runs in the list of orders had another structure, spin state or filling of the orbitals than the ground state, so their energies don't measure the coupling of its spins.", "The crystal's relaxation began in space group P6_3mc with 24 atoms in the primitive cell, and didn't keep that symmetry.", "The magnetic order is undecided, since the lowest states are too close to rank with confidence. One of them has a net moment of 7.0 μB per formula unit, and the values are for another. Its opposed Gd and Cr moments are equal, as in an antiferromagnet, and it counts as ferrimagnetic only because no symmetry relates their sites. Cr spins are opposed in all of the Cr–Cr pairs at 3.29 Å. Gd spins are opposed in all of the Gd2–Gd3 pairs at 3.63 Å and in all of the Gd1–Gd4 pairs at 3.65 Å.", "This is the lowest state found from 78 collinear starts. The list's distances and energies, per Gd or Cr atom, are from rougher runs with fewer k-points, on the structure to which parallel spins first relaxed. With the two compared states relaxed and with the full k-points, this state lies 12.8 meV per Gd or Cr atom below parallel spins. The list leaves out further states, from −8.4 up.", "Parallel spins gain 23 meV per Gd or Cr atom by a distortion that changes the crystal's symmetry, to which an opposed order led, and the comparison allows for that.", "Without a U, the gap in r²SCAN of a compound with moments on an open d shell can be several times too narrow."]}}